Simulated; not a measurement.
{"formula": "Mn2OF3", "space_group": "Pnma", "property": "relaxed structure and formation energy", "method": {"name": "r²SCAN+U (U = 1.7 eV on Mn)", "program": "dft", "known_error": "On oxides and halides with a U in our tests, it missed measured formation enthalpies by 0.03 eV per atom and volumes by 1% on average. Its competing phases and elements may have used any of our builds. Put on one zero, their energies agreed within 0.13 meV per atom in nine of ten, but about one magnetic run in fifty ended in another state."}, "notes": ["A learned potential took the relaxation's first steps, and DFT finished it. No distortion of lower symmetry was looked for, except any that an order of spins or orbitals brings, so the crystal may be unstable against one.", "The hull is built from a list of measured and predicted phases of these elements, in the same method. Most of those were relaxed by a learned potential and then loosely by DFT, which in a few left the potential's cell as it was.", "The energies of the metals with a U, and of O₂, F₂ and Cl₂, each have a shift that is fitted to measured formation enthalpies.", "In our tests on fluorides of Cr and Co, the method favoured the metal's higher valence by about 0.2 eV per metal atom, which bears on the energy above the hull.", "A label such as Mn1 counts that element's sites, in the structure's order.", "The formation energy is relative to Mn's fitted energy, O₂'s fitted energy and F₂'s fitted energy.", "In our tests on five chlorides and bromides, the gap in r²SCAN with a U was up to 1.5 eV too narrow. We have tested no fluoride, whose gap may be several eV too narrow.", "r²SCAN+U can choose the wrong magnetic order, or give one to a crystal that really has none."], "caution": "Some of these results are doubtful; see the notes after them.", "values": {"formation_energy_eV_per_atom": -2.62, "energy_above_hull_meV_per_atom": 54, "band_gap_eV": 1.28, "gap_is_direct": false, "least_direct_gap_eV": 1.29, "density_g_per_cm3": 4.14, "volume_Å3_per_atom": 12.22, "magnetic_order": "ferromagnetic", "kind_of_order_is_decided_in_this_method": true, "net_moment_μB_per_formula_unit": 9.0, "dimensions_of_bonding": 3, "is_polar": false, "nearest_neighbours_Å": {"Mn–O": 1.88, "Mn–F": 2.04}, "neighbours": {"Mn1": "2 O at 1.88 Å and 4 F (2 at 2.04 and 2 at 2.09 Å) [MnO₂F₄ octahedron, angles 81 to 99°]", "Mn2": "1 O at 2.00 Å and 5 F (2 at 2.13, 2 at 2.18 and 1 at 2.20 Å) [MnOF₅ octahedron, angles 75 to 101°]", "O": "3 Mn (2 at 1.88 and 1 at 2.00 Å)", "F1": "3 Mn (2 at 2.09 and 1 at 2.20 Å)", "F2": "3 Mn (1 at 2.04, 1 at 2.13 and 1 at 2.18 Å)"}, "shortest_distances_of_other_pairs_Å": {"Mn–Mn": 2.98}, "lowest_mixture_of_other_formulas": [{"formula": "MnF2", "space_group": "P4_2/mnm", "share_of_atoms": 0.75, "formation_energy_eV_per_atom": -2.953, "structure_is_from": "the Materials Project"}, {"formula": "MnO2", "space_group": "P4_2/mnm", "share_of_atoms": 0.25, "formation_energy_eV_per_atom": -1.836, "structure_is_from": "the Materials Project"}], "energy_above_that_mixture_meV_per_atom": 54}, "structure": {"cell": {"a": 10.44, "b": 5.951, "c": 4.719}, "sites": [["Mn", "4a", 0, 0, 0], ["Mn", "4c", 0.2178, 0.25, 0.4561], ["O", "4c", 0.0676, 0.25, 0.1923], ["F", "4c", 0.3957, 0.25, 0.7069], ["F", "8d", 0.1599, -0.0001, 0.752]], "relaxed_in": "r²SCAN+U (U = 1.7 eV on Mn)", "before_relaxation": {"source": "a calculated one from the Materials Project", "space_group": "Pnma", "cell": {"a": 10.632, "b": 6.032, "c": 4.809}, "sites": [["Mn", "4a", 0, 0, 0], ["Mn", "4c", 0.2178, 0.25, 0.4555], ["O", "4c", 0.0671, 0.25, 0.1942], ["F", "4c", 0.398, 0.25, 0.7028], ["F", "8d", 0.1614, 0.0011, 0.7526]]}}, "notes_on_the_results": {"notes": ["Through its 2 O and 4 F, Mn1 shares edges with 4 Mn, and corners with 4 Mn (Mn–O/F–Mn 126 to 128°). Through its 1 O and 5 F, Mn2 shares edges with 2 Mn, and corners with 8 Mn (Mn–O/F–Mn 126 to 128°).", "Another structure of this formula, one from the Materials Project in space group Imma, lies 23 meV per atom below the crystal. That structure has a formation energy of −2.643 eV per atom and 11.9 Å³ per atom, and is listed with 12 atoms in its primitive cell. On its own mesh of k-points, that structure's gap is 0.3 eV in r²SCAN+U (a full calculation may find another magnetic order, and a gap that differs by about 1 eV).", "Occupations of the d shells' natural orbitals, out of 1 for each spin, with U = 1.7 eV on Mn: Mn1, majority 1.00, 0.99 × 3, 0.51 and minority 0.21, 0.10, 0.09, 0.06, 0.03; Mn2, majority 1.00 × 2, 0.99 × 2, 0.96 and minority 0.08, 0.06, 0.03 × 2, 0.02.", "The electrons with a U may settle in several states, and this is the lowest that a search found in this cell.", "The band gap is indirect, from a point near k = (0, 0.4, 0.5) to a point near k = (0.06, 0.23, 0.47). At their nearest, the two edges' k-points lie 0.18 Å⁻¹ apart. Both edges of the gap belong to the majority spin. The least direct gap within one spin lies at a point near k = (0.04, 0.33, 0.44). Here k is in the reciprocal axes of the conventional cell."]}, "run_times": {"relaxation_and_ground_state": ["The learned potential PET-OMat, first guess at the structure, which DFT may not use (24 atoms): 13 s on 4 vCPUs (AMD EPYC).", "r²SCAN+U single point, 29 runs (spin-polarised): from 8 s (24 atoms, 16 k-points, light settings) to 22 s (48 atoms, 12 k-points, light settings) on 4 vCPUs (AMD EPYC), summing to 6.7 min.", "r²SCAN+U single point, 25 runs (spin-polarised): from 4 s (24 atoms, 24 k-points, light settings) to 46 s (48 atoms, 72 k-points) on 16 vCPUs, summing to 5.5 min.", "r²SCAN+U search for the lowest filling of the orbitals, 2 runs (24 atoms, 8 k-points, spin-polarised, light settings): 10 to 14 s each on 4 vCPUs (AMD EPYC).", "r²SCAN+U relaxation, 8 runs (spin-polarised, 6 steps): from 12 s to 30 s (both of those: 24 atoms, 36 k-points) on 16 vCPUs, summing to 2.5 min.", "r²SCAN+U single point with band energies, 3 runs (24 atoms, 144 k-points, spin-polarised): from 13 s (bands at 33 k-points) to 20 s (bands at 73 k-points) on 16 vCPUs, summing to 51 s.", "Together these used 2.9 vCPU-hours."]}}